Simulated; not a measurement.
{"formula": "LaMg6Cu2", "space_group": "P4/mmm", "property": "relaxed structure and formation energy", "method": {"name": "r²SCAN", "program": "dft", "known_error": "On alloys and other crystals with few anions or none in our tests, it missed measured formation enthalpies by 0.05 eV per atom and volumes by 1.5% on average. Its competing phases and elements may have used any of our builds. Put on one zero, their energies agreed within 0.13 meV per atom in nine of ten, but about one magnetic run in fifty ended in another state."}, "notes": ["A learned potential took the relaxation's first steps, and DFT finished it. No distortion of lower symmetry was looked for, except any that an order of spins or orbitals brings, so the crystal may be unstable against one.", "The hull is built from a list of measured and predicted phases of these elements, in the same method. Most of those were relaxed by a learned potential and then loosely by DFT, which in a few left the potential's cell as it was.", "In our tests the cohesive energies of 22 transition metals missed by 0.4 eV per atom on average, and a compound carries its elements' errors in proportion.", "The states at the Fermi level are averaged over about 0.1 eV.", "A label such as Mg1 counts that element's sites, in the structure's order.", "The formation energy is relative to double hcp La, hcp Mg and fcc Cu.", "Our list of phases has no other structure of this formula, so none was compared."], "structure": {"cell": {"a": 4.331, "c": 10.455}, "sites": [["La", "1a", 0, 0, 0], ["Mg", "1b", 0, 0, 0.5], ["Mg", "1d", 0.5, 0.5, 0.5], ["Mg", "4i", 0, 0.5, 0.2743], ["Cu", "2h", 0.5, 0.5, 0.1165]], "relaxed_in": "r²SCAN", "before_relaxation": {"source": "a calculated one from the Alexandria database", "space_group": "P4/mmm", "cell": {"a": 4.312, "c": 10.673}, "sites": [["La", "1a", 0, 0, 0], ["Mg", "1b", 0, 0, 0.5], ["Mg", "1d", 0.5, 0.5, 0.5], ["Mg", "4i", 0, 0.5, 0.2738], ["Cu", "2h", 0.5, 0.5, 0.1158]]}}, "values": {"formation_energy_eV_per_atom": -0.078, "energy_above_hull_meV_per_atom": 46, "cohesive_energy_eV_per_atom": 2.52, "band_gap_eV": 0.0, "states_at_fermi_level_per_eV_per_atom": 0.55, "unenhanced_sommerfeld_coefficient_mJ_per_K2_per_mol_of_atoms": 1.29, "density_g_per_cm3": 3.49, "volume_Å3_per_atom": 21.79, "magnetic_order": "none", "dimensions_of_bonding": 3, "is_polar": false, "nearest_neighbours_Å": {"Cu–Cu": 2.44, "Mg–Cu": 2.72, "Mg–Mg": 3.06, "La–Cu": 3.3}, "neighbours": {"La": "8 Cu at 3.30 Å and 8 Mg at 3.59 Å", "Mg1": "12 Mg (4 at 3.06 and 8 at 3.20 Å) [cuboctahedron]", "Mg2": "12 Mg (4 at 3.06 and 8 at 3.20 Å) [cuboctahedron]", "Mg3": "2 Cu at 2.72 Å (105° apart), 8 Mg (4 at 3.06 and 4 at 3.20 Å) and 2 La at 3.59 Å [cuboctahedron]", "Cu": "1 Cu at 2.44 Å, 4 Mg at 2.72 Å and 4 La at 3.30 Å"}, "lowest_mixture_of_other_formulas": [{"formula": "Mg2Cu", "space_group": "Fddd", "share_of_atoms": 0.444, "formation_energy_eV_per_atom": -0.095, "structure_is_from": "the Materials Project"}, {"formula": "LaMg3", "space_group": "Fm-3m", "share_of_atoms": 0.444, "formation_energy_eV_per_atom": -0.152, "structure_is_from": "the Materials Project"}, {"formula": "MgCu2", "space_group": "Fd-3m", "share_of_atoms": 0.111, "formation_energy_eV_per_atom": -0.126, "structure_is_from": "the Materials Project"}], "energy_above_that_mixture_meV_per_atom": 46}, "notes_on_the_results": {"notes": ["No lower state came from starting with parallel spins."]}, "run_times": {"relaxation_and_ground_state": ["The learned potential PET-MAD, first guess at the structure, which DFT may not use (9 atoms): 14 s on 4 vCPUs (AMD EPYC).", "r²SCAN single point, 5 runs (9 atoms): from 10 s (192 k-points, light settings) to 18 s (432 k-points) on 4 vCPUs (AMD EPYC), summing to 70 s.", "r²SCAN relaxation (9 atoms, 196 k-points, 5 steps): 17 s on 4 vCPUs (AMD EPYC).", "r²SCAN relaxation (9 atoms, 432 k-points, 5 steps): 13 s on 16 vCPUs (AMD EPYC).", "r²SCAN single point with band energies (9 atoms, 256 k-points, bands at 115 k-points): 8 s on 16 vCPUs (AMD EPYC).", "Together these used 12 vCPU-minutes."]}}